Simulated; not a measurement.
{"formula": "PbSnGeCl6", "space_group": "P4_2nm", "property": "orbital make-up of the electronic states", "method": {"name": "r²SCAN+rVV10, with Löwdin's projections of the states", "program": "our DFT code", "known_error": "In our tests on 61 crystals, our DFT code and VASP agreed within 0.05 eV on a centre and 1 point on a share nine times in ten, but another choice of orbitals often changes a share by 10 to 60% of itself, and typically moves a centre by 0.1 eV, or by 0.3 for an early metal's d and 0.7 for a metal's p."}, "notes": ["Our DFT code projects the states on free atoms' orbitals, made orthogonal by Löwdin's method, and our own script averages over energy, so counts and shares are approximate.", "A shell's centre is the mean energy of the middle 80% of its filled states, over all its element's atoms, and its marks are the means around their 10% and 90% points. Its count includes its share of the bonds, so a formally empty shell has one too.", "Energies are from the valence-band top, and states are counted down to −17 eV. A shell may have gaps between its marks, so its centre is a mean and needn't be a level. Weight in a distant band can pull a mark far out, and the centre too.", "The shares of the highest filled and the lowest empty state are means over any states that are degenerate with them. Those within 0.3 eV can differ, since a flatter band nearby can outweigh that state.", "The rest of the states lies in shells that aren't named, such as most elements' outer s, or in no orbital, as between the atoms.", "These states are calculated without spin–orbit coupling, which would split Pb 6p and Sn 5p.", "The remaining notes are on the crystal's structure and ground state.", "Without spin–orbit coupling, the gap in r²SCAN+rVV10 of a halide of Tl or Pb is typically about 10% too narrow.", "With spin–orbit coupling a gap in r²SCAN+rVV10 is usually too narrow, so it needn't be nearer the real one than the gap without."], "values": {"filled_shells": {"Pb 6s": {"electrons_per_atom": 2.0, "centre_eV": -6.99, "lower_mark_eV": -8.9, "upper_mark_eV": -1.6}, "Pb 6p": {"electrons_per_atom": 1.2, "centre_eV": null, "lower_mark_eV": null, "upper_mark_eV": -2.6}, "Sn 5s": {"electrons_per_atom": 1.9, "centre_eV": -4.9, "lower_mark_eV": -8.1, "upper_mark_eV": -0.6}, "Sn 5p": {"electrons_per_atom": 1.3, "centre_eV": null, "lower_mark_eV": null, "upper_mark_eV": -2.8}, "Ge 4s": {"electrons_per_atom": 1.9, "centre_eV": -6.27, "lower_mark_eV": -9.8, "upper_mark_eV": -0.9}, "Ge 4p": {"electrons_per_atom": 1.5, "centre_eV": null, "lower_mark_eV": null, "upper_mark_eV": -3.0}, "Cl 3p": {"electrons_per_atom": 5.4, "centre_eV": -3.0, "lower_mark_eV": -5.0, "upper_mark_eV": -1.6}}, "shares_within_0.3_eV_of_the_valence_band_top_percent": {"Cl 3p": 61, "Sn 5s": 21, "Ge 4s": 13, "Pb 6s": 1, "Ge 4p": 1, "the rest": 2}, "shares_within_0.3_eV_of_the_conduction_band_bottom_percent": {"Ge 4p": 29, "Sn 5p": 27, "Pb 6p": 25, "Cl 3p": 4, "the rest": 15}, "shares_of_the_highest_filled_state_percent": {"Cl 3p": 62, "Sn 5s": 20, "Ge 4s": 15, "Pb 6s": 1, "the rest": 1}, "shares_of_the_lowest_empty_state_percent": {"Ge 4p": 30, "Sn 5p": 28, "Pb 6p": 26, "Cl 3p": 1, "the rest": 16}}, "structure": {"cell": {"a": 6.552, "c": 12.536}, "sites": [["Pb", "2a", 0, 0, 0], ["Sn", "2a", 0, 0, 0.3319], ["Ge", "2a", 0, 0, 0.6667], ["Cl", "4c", 0.1915, 0.1915, 0.5069], ["Cl", "4c", 0.1968, 0.1968, 0.821], ["Cl", "4c", 0.2136, 0.2136, 0.1685]], "relaxed_in": "r²SCAN+rVV10", "starting_structure": "a calculated one from the Alexandria database"}, "ground_state": {"method": "r²SCAN+rVV10", "program": "our DFT code", "energy_above_hull_meV_per_atom": 90, "magnetic_order": "none"}, "notes_on_the_results": {"notes": ["Part of Pb 6p lies far down, among the s bands, which pull its lower mark down to −15.4 eV, and can pull its centre too, which comes out at −5.55 eV, so neither is given as a value.", "Part of Sn 5p lies far down, among the s bands, which pull its lower mark down to −15.3 eV, and can pull its centre too, which comes out at −5.53 eV, so neither is given as a value.", "Part of Ge 4p lies far down, among the s bands, which pull its lower mark down to −15.3 eV, and can pull its centre too, which comes out at −5.66 eV, so neither is given as a value."]}, "run_times": {"this_property": ["Our DFT code, r²SCAN+rVV10 single point with density of states (18 atoms, 48 k-points, 405-point k-mesh for the density of states): 62 s on 16 vCPUs (Intel Xeon)."]}}